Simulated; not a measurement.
{"material": "amorphous Hf₆₁Si₃₉ oxide", "nominal_atomic_percent": {"Hf": 20.33, "O": 66.67, "Si": 13.0}, "how_its_cells_were_made": "The learned potential PET-MAD-S 1.6 cooled 6 melts of about 100 atoms (starting temperature 4200 to 4500 K) at 92 to 99 K/ps, with its pressure corrected to DFT's, to 45% of their starting temperature, and then to 300 K in a few ps. VASP, in r²SCAN+rVV10 without spin, then relaxed each glass's atoms and volume at 0 K. Springs kept the hot anions from pairing. So fast a quench leaves more disorder than a real glass has, and the composition may really crystallise or unmix.", "cell": "Number 1 of 6. One cell's values scatter about the glass's.", "atoms_in_the_cell": {"Hf": 20, "O": 66, "Si": 13}, "structure": {"method": "A learned potential's quench, last relaxed in r²SCAN+rVV10 by our DFT code.", "cubic_cell_side_angstrom": 10.638, "positions_angstrom": {"Hf": [[1.27, 2.45, 9.01], [0.13, 7.61, 0.66], [5.46, 10.21, 9.55], [6.96, 2.14, 7.07], [3.14, 10.41, 1.24], [4.65, 8.32, 3.81], [5.84, 1.01, 2.01], [7.47, 3.79, 4.2], [7.68, 8.75, 1.63], [0.48, 9.43, 3.31], [3.47, 8.0, 8.62], [8.51, 4.74, 8.39], [10.38, 6.22, 5.38], [2.04, 4.14, 5.34], [6.32, 3.96, 1.0], [8.13, 0.16, 4.77], [3.28, 5.38, 0.16], [5.37, 5.4, 6.58], [0.8, 5.73, 8.61], [8.34, 1.22, 10.16]], "O": [[2.2, 6.19, 1.62], [4.66, 0.8, 0.34], [5.74, 1.46, 8.78], [5.42, 3.53, 7.65], [7.24, 10.54, 2.97], [8.01, 8.84, 5.16], [1.58, 10.4, 6.13], [4.33, 9.39, 5.35], [6.22, 0.22, 6.48], [7.54, 4.98, 2.33], [9.86, 0.85, 0.71], [2.6, 8.44, 3.32], [4.06, 9.96, 7.9], [1.95, 2.05, 4.68], [4.12, 6.62, 7.42], [7.99, 4.75, 10.57], [7.01, 10.29, 0.39], [1.77, 0.36, 2.85], [7.56, 4.15, 6.43], [10.33, 9.17, 10.03], [6.67, 7.82, 3.18], [7.98, 10.55, 8.68], [8.94, 6.98, 1.42], [0.37, 8.23, 5.26], [3.8, 1.19, 6.16], [5.63, 4.76, 4.41], [7.0, 2.14, 0.65], [1.14, 5.3, 6.68], [1.66, 8.15, 7.6], [6.76, 5.94, 8.47], [8.95, 2.78, 3.19], [9.56, 9.2, 2.02], [6.87, 7.51, 0.22], [10.41, 3.91, 8.72], [1.27, 9.39, 1.15], [10.03, 9.49, 7.27], [10.53, 4.31, 4.41], [2.0, 4.31, 9.7], [10.09, 4.65, 1.71], [1.45, 2.37, 6.97], [4.75, 9.77, 2.4], [3.23, 2.19, 8.79], [10.25, 1.07, 8.8], [8.8, 1.1, 6.57], [3.13, 3.88, 3.54], [3.81, 9.18, 10.35], [1.64, 0.79, 10.41], [5.78, 8.38, 8.68], [5.98, 7.12, 5.46], [4.69, 4.96, 1.75], [3.87, 6.43, 3.56], [9.98, 0.06, 4.28], [9.59, 6.09, 7.27], [7.06, 2.03, 4.99], [10.08, 6.3, 9.92], [3.72, 4.45, 6.08], [4.65, 6.54, 9.98], [3.68, 1.64, 2.34], [6.07, 2.9, 2.75], [8.03, 2.76, 8.72], [1.68, 6.01, 4.45], [4.82, 3.76, 10.19], [1.02, 2.81, 2.43], [0.48, 7.37, 2.79], [2.1, 6.88, 9.79], [8.43, 6.23, 4.63]], "Si": [[4.7, 2.75, 8.9], [2.26, 1.94, 3.06], [7.36, 7.46, 4.69], [4.66, 10.47, 6.48], [2.19, 1.24, 6.08], [0.79, 9.06, 6.6], [10.32, 3.58, 2.94], [8.72, 5.4, 1.27], [2.08, 6.86, 3.12], [9.32, 0.17, 7.79], [6.15, 7.05, 9.51], [0.35, 10.46, 0.14], [4.38, 4.87, 3.37]]}}, "density": {"method": "The volume that VASP's r²SCAN+rVV10 gave after the learned potential's quench.", "known_error": "It was 4% from the measured density (root mean square) in 45 oxide glasses and dense films.", "g_per_cm3": 6.88}, "thermal_conductivity": {"method": "Calculated by the harmonic theory of Allen and Feldman, in r²SCAN+rVV10 without spin, by our plane-wave PAW DFT code. That relaxed the cell's atoms again at its volume, to 0.003 eV/Å, and found its force constants by perturbation theory, at 500 eV and Γ. They were interpolated to 4×4×4 wavevectors, with the long-ranged forces of the Born charges. A mode's diffusivity sums its couplings to the others by the heat flux, and we gave that sum's delta function a Gaussian's standard deviation of 1.3 meV, which is four spacings of the lower half of the modes. The modes have Bose–Einstein statistics, and the structure is frozen at every temperature. Anharmonicity, the long free paths of sound waves, any electrons' heat and a film's interfaces are left out.", "known_error": "It usually reads low, and it failed its check on films. For about 55 bulk oxide glasses at room temperature, it gave a median 0.8 of the measured value, and 0.65 to 1.1 for eight in ten. About a quarter of those were measured as diffusivities, which we multiplied by our own heat capacities. For 19 oxide and nitride films the median was 0.8 too, but that range was 0.5 to 1.6, and it predicted the changes between one laboratory's films no better than assuming none. In–Zn and In–Ga–Zn oxides read 0.45 to 0.75, and no oxide of Hf or Zr could be checked. Other temperatures are nearly unchecked, and the cold values can be much lower still, as Si₃N₄'s was at 100 K.", "cautions": ["Some of these results are doubtful; see the notes after them."], "at_300_k_w_per_m_k": 0.747, "along_x_y_and_z_at_300_k_w_per_m_k": [0.758, 0.744, 0.738], "by_temperature_w_per_m_k": {"100 K": 0.38, "150 K": 0.517, "200 K": 0.618, "250 K": 0.692, "300 K": 0.747, "400 K": 0.819, "500 K": 0.863, "600 K": 0.89}, "notes_on_the_results": {"cautions": ["In this cell, some interpolated modes away from Γ are imaginary, and are left out."]}}, "dielectric_response": {"method": "Perturbation theory in r²SCAN+rVV10 by our DFT code, on a shifted 2×2×2 mesh, with the ions' part from the harmonic modes at Γ. One soft mode can dominate that part in a cell.", "known_error": "These weren't themselves checked against measurements. In 356 oxide cells both constants were a median 2% above those of a method in VASP, whose static constant erred by about 25% against measured oxides. That one was 1.6 to 1.8 times too high for five of nine films with much La or Zr, and only 0.4 to 0.6 of the four highest measured constants, those of Nb₂O₅, SrTa₂O₆, LaLuO₃ and a bismuth borate.", "electronic_dielectric_constant": 3.62, "static_dielectric_constant": 14.2, "mean_born_charges_e": {"Hf": 4.82, "O": -2.16, "Si": 3.57}}, "run_times": ["r²SCAN+rVV10 relaxation, perturbation theory with a field and Allen–Feldman sums in our DFT code (99 atoms): 571 s on 16 vCPUs (AMD EPYC)."]}